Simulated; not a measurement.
{"formula": "ZrCuAgZn", "space_group": "F-43m", "property": "plasma frequency and Fermi velocity", "method": {"name": "r²SCAN", "program": "The DFT code and BoltzTraP2 26.3.1", "known_error": "In our tests on 28 metals, its plasma frequencies missed the measured ones by 13% in the median and were mostly too high, most of all in the magnets Fe and FeSn, at 1.7 and 2.6 times the measured."}, "notes": ["BoltzTraP2 interpolated the bands from 120 irreducible k-points. The sums over the Fermi surface are at 300 K, without spin–orbit coupling. The plasma frequency is Drude's, unscreened. All electrons are taken to have one mean free path λ, which isn't calculated. Correlations that make electrons heavier are left out."], "values": {"plasma_frequency_eV": 4.43, "rms_fermi_velocity_1e5_m_per_s": 6.04, "resistivity_times_mean_free_path_1e-16_ohm_m2": 15.6}, "structure": {"cell": {"a": 6.376}, "sites": [["Zr", "4a", 0, 0, 0], ["Cu", "4c", 0.25, 0.25, 0.25], ["Ag", "4d", 0.75, 0.75, 0.75], ["Zn", "4b", 0.5, 0.5, 0.5]], "relaxed_in": "r²SCAN", "starting_structure": "a calculated one from the Open Quantum Materials Database"}, "ground_state": {"method": "r²SCAN", "program": "dft", "energy_above_hull_meV_per_atom": 95, "magnetic_order": "none"}, "notes_on_the_results": {"notes": ["On their own k-mesh, these sums have 0.33 states per eV and atom at the Fermi level."]}, "run_times": {"this_property": ["r²SCAN single point with band energies, 3 runs (4 atoms, 9×9×9 k-mesh): from 9 s (bands at 47 k-points) to 21 s (bands at 320 k-points) on 4 vCPUs (Intel Xeon), summing to 42 s.", "BoltzTraP2, band interpolation and Boltzmann transport, 2 runs (4 atoms, 3 bands): 9 s (47 irreducible k-points) and 9 s (120 irreducible k-points) on 4 vCPUs (AMD EPYC).", "Together these used 4.0 vCPU-minutes."]}}